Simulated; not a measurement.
{"formula": "VIr", "space_group": "Cmmm", "property": "electric field gradients and quadrupole couplings", "method": {"name": "r²SCAN", "program": "dft", "known_error": "These runs use the DFT code's usual PAW data, as the ground state did."}, "notes": ["The gradients are for atoms at rest. Vzz is the tensor's principal value of largest size. A coupling is the size of eQVzz/h, for the isotope's tabulated quadrupole moment Q (Stone, IAEA, INDC(NDS)-0833, 2021). A site's number counts its element's sites in the structure's order.", "Spin–orbit coupling is left out, which can move the gradients at and beside Ir. In our tests it moved some heavy elements' by next to nothing, and Bi's in Bi₂Se₃ by over half.", "The gradients are those of the magnetic state, whose order, uneven filling of the orbitals or slight distortion can give a site a gradient or an asymmetry that the structure's symmetry forbids. Where it makes a site's atoms differ, the largest is given. An NQR line leaves out the hyperfine field of that order, which would split it.", "The remaining notes are on the crystal's structure and ground state.", "A crystal with this formula and space group has been made, but this one began from another, predicted structure, and needn't have the same arrangement of atoms."], "caution": "Some of these results are doubtful; see the notes after them.", "structure": {"cell": {"a": 7.141, "b": 7.741, "c": 3.966}, "sites": [["V", "2a", 0, 0, 0], ["V", "2b", 0.5, 0, 0], ["V", "4j", 0, 0.2148, 0.5], ["Ir", "4e", 0.25, 0.25, 0], ["Ir", "4h", 0.2779, 0, 0.5]], "relaxed_in": "r²SCAN", "starting_structure": "a calculated one from the Alexandria database"}, "values": {"sites": {"V1": {"Vzz_1e21_V_per_m2": -2.59, "asymmetry": 0.94, "isotope": "51V", "quadrupole_coupling_size_MHz": 3.26, "highest_NQR_line_MHz": 0.633}, "V2": {"Vzz_1e21_V_per_m2": -2.12, "asymmetry": 0.88, "isotope": "51V", "quadrupole_coupling_size_MHz": 2.67, "highest_NQR_line_MHz": 0.524}, "V3": {"Vzz_1e21_V_per_m2": 0.98, "asymmetry": 0.55, "isotope": "51V", "quadrupole_coupling_size_MHz": 1.23, "highest_NQR_line_MHz": 0.255}, "Ir1": {"Vzz_1e21_V_per_m2": 7.13, "asymmetry": 0.26, "Vzz_axis": "at 33° to its shortest bond (to V)", "isotope": "191Ir", "quadrupole_coupling_size_MHz": 141, "highest_NQR_line_MHz": 71.1}, "Ir2": {"Vzz_1e21_V_per_m2": 10.1, "asymmetry": 0.17, "Vzz_axis": "along a", "isotope": "191Ir", "quadrupole_coupling_size_MHz": 199, "highest_NQR_line_MHz": 99.9}}}, "ground_state": {"method": "r²SCAN", "program": "dft", "energy_above_hull_meV_per_atom": 27, "magnetic_order": "antiferromagnetic"}, "notes_on_the_results": {"notes": ["By Löwdin's projections in the DFT code, Ir1's d orbitals hold 7.95 electrons, and dxy + dx²−y² − (dxz + dyz)/2 − dz² is −0.05, with z along the axis of Vzz; Ir2's d orbitals hold 7.93 electrons, and dxy + dx²−y² − (dxz + dyz)/2 − dz² is +0.02, with z along the axis of Vzz. These counts move charge from anions to cations, so they compare only between sites with like neighbours, and to about 0.03 electron. A positive imbalance makes Vzz more positive, but uneven p orbitals, which aren't counted, often outweigh it.", "The gradient at Ir1 and Ir2 is less sure than the known error says.", "At V1, V2 and V3, a coarser mesh of k-points may change the gradient by up to a quarter, or by 0.04 × 10²¹ V/m² where it is small.", "Where the asymmetry is near 1, Vzz's sign and axis say little.", "The remaining notes are on the crystal's structure and ground state.", "The crystal lies 27 meV per atom above another structure of this formula, a measured one (COD 2310206) in space group Cmmm too but with its atoms arranged differently.", "DFT often gives a metal weak moments that the real one lacks, so this one's may not be real."]}, "run_times": {"this_property": ["r²SCAN single point with electric field gradients (8 atoms, 3,840 k-points, spin-polarised): 3.2 min on 16 vCPUs (Intel Xeon).", "r²SCAN single point with electric field gradients on a coarser k-mesh as a check (8 atoms, 1,728 k-points, spin-polarised): 2.9 min on 16 vCPUs (Intel Xeon).", "r²SCAN single point (8 atoms, 784 k-points, spin-polarised): 75 s on 16 vCPUs (Intel Xeon).", "Together these used 2.0 vCPU-hours."]}}